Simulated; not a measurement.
{"formula": "TiNbN", "space_group": "Pmmn", "property": "band gap", "method": {"name": "HSE06, without phonons or spin–orbit coupling", "program": "dft", "known_error": "In our tests HSE06 closed several narrow gaps, of up to 0.3 eV, and an optical one of 0.75 eV. A zero can also be false where the real crystal has a lower symmetry."}, "notes": ["The calculation keeps the crystal's symmetry, so it could miss a gap that needs orbitals or charges to order, or atoms to pair."], "structure": {"origin_choice": 2, "cell": {"a": 3.006, "b": 4.146, "c": 6.199}, "sites": [["Ti", "2a", 0.25, 0.25, 0.1096], ["Nb", "2a", 0.25, 0.25, 0.625], ["N", "2b", 0.25, 0.75, 0.1181]], "relaxed_in": "r²SCAN", "starting_structure": "a calculated one from the Alexandria database"}, "values": {"band_gap_eV": 0.0}, "ground_state": {"method": "r²SCAN", "program": "dft", "energy_above_hull_meV_per_atom": 77, "band_gap_eV": 0.0, "magnetic_order": "none"}, "run_times": {"this_property": ["HSE06 single point with band energies (6 atoms, 315 k-points, bands at 8 k-points): 21 s on 16 vCPUs (Intel Xeon).", "HSE06 single point (6 atoms, 315 k-points): 21 s on 16 vCPUs (Intel Xeon).", "Together these used 11 vCPU-minutes."]}}